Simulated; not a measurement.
{"formula": "Ir2O5", "space_group": "C2/c", "property": "relaxed structure and formation energy", "method": {"name": "r²SCAN", "program": "our DFT code", "known_error": "On oxides and halides in our tests, it missed measured formation enthalpies by 0.07 eV per atom and volumes by 1% on average. Its competing phases and elements may have used any of our builds. Put on one zero, their energies agreed within 0.13 meV per atom in nine of ten, but about one magnetic run in fifty ended in another state."}, "notes": ["A learned potential took the relaxation's first steps, and DFT finished it. No distortion of lower symmetry was looked for, except any that an order of spins or orbitals brings, so the crystal may be unstable against one.", "The values with spin–orbit coupling rest on a further run, with no atom moved and the spins started along c. All the others leave it out. In our tests on six compounds, our DFT code and VASP differed by 0.01 eV per atom on average in the coupling's effect on the formation energy.", "The hull is built from a list of measured and predicted phases of these elements, in the same method. Most of those were relaxed by a learned potential and then loosely by DFT, which in a few left the potential's cell as it was.", "In our tests the cohesive energies of 22 transition metals missed by 0.4 eV per atom on average, and a compound carries its elements' errors in proportion.", "The states at the Fermi level are averaged over about 0.1 eV.", "A label such as O1 counts that element's sites, in the structure's order.", "The formation energy is relative to fcc Ir and O₂ molecules.", "Our list of phases has no other structure of this formula, so none was compared.", "Without a U, r²SCAN can turn an insulating oxide or halide with moments into a metal.", "r²SCAN can give a metal moments that are too large, or that the real one lacks, and can choose the wrong order."], "structure": {"cell": {"a": 12.176, "b": 4.695, "c": 5.263, "beta": 99.89}, "sites": [["Ir", "8f", 0.141, 0.2386, 0.2908], ["O", "4e", 0, 0.4294, 0.25], ["O", "8f", 0.0911, 0.0699, 0.9652], ["O", "8f", 0.2022, 0.4234, 0.6272]], "relaxed_in": "r²SCAN", "before_relaxation": {"source": "a calculated one from the Alexandria database", "space_group": "C2/c", "cell": {"a": 12.314, "b": 4.759, "c": 5.33, "beta": 99.92}, "sites": [["Ir", "8f", 0.1412, 0.2389, 0.2912], ["O", "4e", 0, 0.4299, 0.25], ["O", "8f", 0.0915, 0.0702, 0.9652], ["O", "8f", 0.2023, 0.4244, 0.6266]]}}, "values": {"formation_energy_eV_per_atom": -0.754, "energy_above_hull_meV_per_atom": 64, "cohesive_energy_eV_per_atom": 4.82, "band_gap_eV": 0.0, "states_at_fermi_level_per_eV_per_atom": 0.4, "unenhanced_sommerfeld_coefficient_mJ_per_K2_per_mol_of_atoms": 0.95, "density_g_per_cm3": 10.41, "volume_Å3_per_atom": 10.59, "magnetic_order": "antiferromagnetic", "kind_of_order_is_decided_in_this_method": true, "net_moment_μB_per_formula_unit": 0.0, "formation_energy_with_spin_orbit_eV_per_atom": -0.783, "band_gap_with_spin_orbit_eV": 0.0, "states_at_fermi_level_with_spin_orbit_per_eV_per_atom": 0.44, "dimensions_of_bonding": 3, "is_polar": false, "nearest_neighbours_Å": {"Ir–O": 1.87}, "neighbours": {"Ir": "6 O at 1.87 to 2.03 Å [IrO₆ octahedron, angles 77 to 100°]", "O1": "2 Ir at 1.92 Å (124° apart)", "O2": "2 Ir at 1.87 and 1.89 Å (133° apart)", "O3": "3 Ir (1 at 2.00, 1 at 2.01 and 1 at 2.03 Å)"}, "shortest_distances_of_other_pairs_Å": {"Ir–Ir": 3.15}, "lowest_mixture_of_other_formulas": [{"formula": "IrO2", "space_group": "P4_2/mnm", "share_of_atoms": 0.857, "formation_energy_eV_per_atom": -0.949, "structure_is_from": "the Materials Project"}, {"formula": "O2", "space_group": "C2/m", "share_of_atoms": 0.143, "formation_energy_eV_per_atom": -0.028, "structure_is_from": "the Materials Project"}], "energy_above_that_mixture_meV_per_atom": 64}, "notes_on_the_results": {"notes": ["Through its 6 O, Ir shares an edge with 1 Ir, and corners with 7 Ir (Ir–O–Ir 124 to 133°).", "The relaxed crystal is itself among the listed phases, one from Alexandria."]}, "run_times": {"relaxation_and_ground_state": ["The learned potential PET-MAD, first guess at the structure, which DFT may not use (14 atoms): 17 s on 4 vCPUs (Intel Xeon).", "Our DFT code, r²SCAN single point, 9 runs (14 atoms): from 8 s (120 k-points, light settings) to 21 s (120 k-points, spin-polarised, light settings) on 4 vCPUs (AMD EPYC), summing to 2.3 min.", "Our DFT code, r²SCAN single point, 17 runs: from 7 s (28 atoms, 60 k-points, spin-polarised, light settings) to 40 s (14 atoms, 672 k-points, spin-polarised) on 16 vCPUs, summing to 4.3 min.", "Our DFT code, r²SCAN relaxation, 3 runs (14 atoms, 270 k-points): from 15 s (7 steps) to 36 s (spin-polarised, 6 steps) on 16 vCPUs, summing to 85 s.", "Our DFT code, r²SCAN single point with band energies (14 atoms, 672 k-points, bands at 418 k-points, spin-polarised): 66 s on 16 vCPUs (AMD EPYC).", "Our DFT code, r²SCAN single point with density of states (14 atoms, 128 k-points, 1,024-point k-mesh for the density of states, spin-polarised): 32 s on 16 vCPUs (AMD EPYC).", "Our DFT code, r²SCAN+SOC single point with density of states (14 atoms, 128 k-points, 1,024-point k-mesh for the density of states): 4.0 min on 16 vCPUs (AMD EPYC).", "Together these used 3.2 vCPU-hours."]}}